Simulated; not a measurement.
{"formula": "Na3CoSc3O8", "space_group": "R-3m", "property": "altermagnetism and spin splitting", "method": {"name": "r²SCAN+U (U = 2.3 eV on Co)", "program": "dft", "known_error": "Its classing of a given order agreed with a second analysis for all 137 antiferromagnets in our tests, so it is as sure as the calculated order and structure."}, "notes": ["These values belong to the calculated collinear order, which may well not be the real one, and another order would have others.", "The remaining notes are on the crystal's structure and ground state.", "In our tests on oxides, the gap in r²SCAN with a U missed measured ones by 0.5 eV on average, and was about as often too wide as too narrow.", "r²SCAN+U can choose the wrong magnetic order, or give one to a crystal that really has none."], "values": {"is_altermagnet": false, "largest_spin_moment_within_a_sphere_μB": 1.15}, "structure": {"cell": {"a": 6.167, "c": 16.206}, "sites": [["Na", "9d", 0.5, 0, 0.5], ["Co", "3a", 0, 0, 0], ["Sc", "9e", 0.5, 0, 0], ["O", "6c", 0, 0, 0.2661], ["O", "18h", 0.1531, 0.8469, 0.0639]], "relaxed_in": "r²SCAN+U (U = 2.3 eV on Co)", "starting_structure": "a calculated one from the Alexandria database"}, "ground_state": {"method": "r²SCAN+U", "program": "dft", "energy_above_hull_meV_per_atom": 52, "magnetic_order": "antiferromagnetic"}, "notes_on_the_results": {"notes": ["In the calculated order, spins are opposed in 2/3 of the Co–Co pairs at 6.17 Å and in 2/3 at 6.47 Å. The real crystal's pattern can be another.", "It isn't an altermagnet, since a translation takes one spin's atoms to the other's, which makes the two spins' bands the same at every k-point. None of the orders that were searched is one."]}}